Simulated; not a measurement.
{"formula": "Ca4SiI4", "space_group": "C2/m", "property": "refractive index and optical absorption", "method": {"name": "r²SCAN+rVV10 by independent particles, moved to HSE06's gap, without excitons, local fields, phonons or spin–orbit coupling", "program": "dft", "known_error": "In our tests on 54 crystals with direct gaps over 1.2 eV, it missed the refractive index measured below the gap by 3% on average, while Abbe numbers were about a quarter too high, and absorption near the edge was often only half the measured."}, "notes": ["If p, d or f levels of I form a band edge, spin–orbit coupling mixes them, which can brighten a weak or forbidden transition, though not one that parity forbids, and can shrink the spread between polarisations.", "The onsets share the error of HSE06's gap. In our tests on 150 semiconductors to which it gave 1 to 4 eV, HSE06 missed the measured gap by 0.3 eV on average, and was up to about 1 eV too narrow in ionic ones.", "Coordinates of k are in the reciprocal axes of the conventional cell."], "caution": "Some of these results are doubtful; see the notes after them.", "structure": {"cell": {"a": 14.935, "b": 4.445, "c": 10.884, "beta": 120.13}, "sites": [["Ca", "4i", 0.1799, 0, 0.2742], ["Ca", "4i", 0.4183, 0, 0.0866], ["Si", "2a", 0, 0, 0], ["I", "4i", 0.1916, 0, 0.7949], ["I", "4i", 0.3919, 0, 0.5833]], "relaxed_in": "r²SCAN+rVV10", "starting_structure": "a guess, made by putting other elements into another crystal's structure, and relaxing or resizing it with learned potentials"}, "values": {"refractive_index_at_long_wavelengths": 2.42, "electronic_permittivity": 5.87, "refractive_index_at_589_nm": 2.9, "refractive_index_at_589_nm_by_polarisation": {"along b": 2.87, "at 18° from c": 2.85, "at 48° from a": 3.0}, "birefringence_at_long_wavelengths": 0.096, "birefringence_at_589_nm": 0.145, "abbe_number": null, "onset_of_direct_absorption_at_1_per_μm_eV": 1.24, "onset_above_band_gap_eV": 0.13, "onset_of_direct_absorption_at_10_per_μm_eV": 2.14, "direct_absorption_at_589_nm_per_μm": 8.7, "efficiency_of_an_ideal_solar_cell_0.5_μm_thick_by_direct_absorption_percent": 27.6}, "ground_state": {"method": "r²SCAN+rVV10", "program": "dft", "energy_above_hull_meV_per_atom": 0, "magnetic_order": "none"}, "notes_on_the_results": {"notes": ["Every transition is moved up by 0.35 eV, which makes the least direct gap 1.20 eV, as in HSE06. The band gap in HSE06 is 1.11 eV, and without phonons nothing is absorbed between the two.", "The transition across r²SCAN+rVV10's least direct gap, at the zone-boundary point k = (1, 0, 0), is weak: its Kane energy 2|p|²/m is 0.39 eV, as a mean over polarisations. The first transition at that point whose mean Kane energy is 1 eV or more lies 2.44 eV higher.", "Some polarisation reaches 1 per μm at 1.20 eV, and at 1.90 eV all of them do, a spread of 0.69 eV. The first polarisation lies along b and the last at 17° from a, 90° apart.", "Up to 8 eV, the mean ε₂, smoothed by 0.1 eV, has peaks of 5.0 at 2.6 eV and 7.7 at 7.2 eV.", "Light of 589 nm lies above the direct gap, so the index there is the real part of a complex one, which we haven't tested and which can change fast with the wavelength. The mean index rises by 0.0046 from 656 to 486 nm, for an Abbe number of 416.0, which doesn't count, since the crystal absorbs at or near those wavelengths.", "Sunlight (AM1.5G) offers 44.0 mA/cm² above the band gap of 1.11 eV, of which a film 500 nm thick on a mirror, with no reflection at its front, absorbs 36.7 by direct transitions. With only the radiative loss of a perfect absorber with that gap, a film's efficiency would be 27.6%.", "The remaining notes are on the crystal's structure and ground state.", "At its size, the gap in r²SCAN+rVV10 is typically 20 to 40% too narrow, by our tests, and can be under half the real one."]}, "run_times": {"this_property": ["HSE06 single point with band energies (9 atoms, 54 k-points, bands at 6 k-points): 19 s on 16 vCPUs (Intel Xeon).", "r²SCAN+rVV10 single point with independent-particle optics (9 atoms, 108 k-points, 130 bands, k·p interpolation between the k-points): 2.9 min on 4 vCPUs (Intel Xeon).", "r²SCAN+rVV10 single point with independent-particle optics (9 atoms, 108 k-points, 1 k-point for the optics, 36 empty bands): 82 s on 4 vCPUs (Intel Xeon).", "Together these used 22 vCPU-minutes."]}}